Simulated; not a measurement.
{"formula": "CoSb(PO4)2", "space_group": "P-1", "property": "band gap", "method": {"name": "HSE06, without phonons or spin–orbit coupling, but for the values that name the coupling", "program": "dft", "known_error": "In our tests on 44 magnetic insulators of 3d metals, HSE06 missed the measured gap, mostly an edge of absorption, by 0.7 eV on average, and was usually too wide."}, "notes": ["Excitations within a partly filled d shell can absorb light far below this gap.", "That is with the moments along c, and is only an estimate, since a magnet's band edges may be other states in the two methods.", "Coordinates of k are in the reciprocal axes of the conventional cell.", "The remaining notes are on the crystal's structure and ground state.", "r²SCAN+U can choose the wrong magnetic order, or give one to a crystal that really has none."], "caution": "The crystal's structure or ground state is in some doubt; see the notes after the results.", "structure": {"cell": {"a": 4.894, "b": 11.72, "c": 11.515, "alpha": 65.03, "beta": 84.29, "gamma": 84.12}, "sites": [["Co", "2i", 0.0901, 0.4814, 0.3097], ["Co", "2i", 0.1925, 0.0212, 0.7535], ["Sb", "2i", 0.2808, 0.7989, 0.5195], ["Sb", "2i", 0.4359, 0.2742, 0.0186], ["P", "2i", 0.1001, 0.8298, 0.0679], ["P", "2i", 0.1785, 0.3152, 0.5875], ["P", "2i", 0.2668, 0.1047, 0.3195], ["P", "2i", 0.3612, 0.5672, 0.8391], ["O", "2i", 0.0877, 0.9123, 0.1367], ["O", "2i", 0.1451, 0.3845, 0.6729], ["O", "2i", 0.1181, 0.7068, 0.4376], ["O", "2i", 0.1394, 0.9808, 0.3423], ["O", "2i", 0.1923, 0.1951, 0.9508], ["O", "2i", 0.1979, 0.6196, 0.7191], ["O", "2i", 0.2823, 0.8816, 0.9333], ["O", "2i", 0.1339, 0.1607, 0.4109], ["O", "2i", 0.2074, 0.2013, 0.1777], ["O", "2i", 0.2883, 0.7038, 0.1287], ["O", "2i", 0.2357, 0.4372, 0.93], ["O", "2i", 0.3433, 0.1868, 0.6504], ["O", "2i", 0.3265, 0.3863, 0.4559], ["O", "2i", 0.3054, 0.6569, 0.9093], ["O", "2i", 0.3342, 0.4502, 0.1816], ["O", "2i", 0.4243, 0.9205, 0.6691]], "relaxed_in": "r²SCAN+U (U = 2.3 eV on Co)", "starting_structure": "a calculated one from the Materials Project"}, "values": {"band_gap_eV": 3.05, "gap_type": "indirect", "valence_top_at": "zone-boundary point k = (0.5, 0, 0.5)", "conduction_bottom_at": "zone-boundary point k = (0, 0, 0.5)", "least_direct_gap_eV": 3.15, "least_direct_gap_at": "zone-boundary point k = (0, 0, 0.5)", "band_gap_with_spin_orbit_eV": 3.05, "sizes_of_the_largest_moments_within_atomic_spheres_μB": {"Co": 2.58}}, "ground_state": {"method": "r²SCAN+U", "program": "dft", "energy_above_hull_meV_per_atom": 55, "band_gap_eV": 2.24, "band_gap_with_spin_orbit_eV": 2.24, "magnetic_order": "antiferromagnetic"}, "notes_on_the_results": {"notes": ["Spin–orbit coupling doesn't change the gap in r²SCAN+U on this structure, and so is taken not to change HSE06's.", "The remaining notes are on the crystal's structure and ground state.", "The crystal's relaxation moved far from the starting structure."]}, "run_times": {"this_property": ["HSE06 single point with band energies (48 atoms, 20 k-points, bands at 6 k-points, spin-polarised): 4.3 min on 32 vCPUs (Intel Xeon)."]}}